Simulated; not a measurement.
{"formula": "Pb(SeO3)2", "space_group": "P2_1/c", "property": "band gap under pressure", "method": {"name": "r²SCAN, from cells of slightly less and more volume with the shape and atoms relaxed, at 0 K", "program": "dft", "known_error": "In our tests of r²SCAN on nine mostly stiff crystals without moments, the gap's dE/d ln V was on average 1.0 eV from the measured one and its dE/dP 7 meV per GPa, though a soft crystal's error per GPa can be many times that."}, "notes": ["The slopes leave out spin–orbit coupling, which can change them.", "The remaining notes are on the crystal's structure and ground state.", "The gap in r²SCAN is typically 20 to 30% too narrow, by our tests."], "caution": "Some of these results are doubtful; see the notes after them.", "values": {"gap_slope_with_pressure_meV_per_GPa": 100, "gap_slope_with_log_volume_eV": -3.12, "least_direct_gap_slope_with_log_volume_eV": -2.6, "hydrostatic_bulk_modulus_GPa": 31.1}, "structure": {"cell": {"a": 4.866, "b": 8.874, "c": 7.18, "beta": 110.12}, "sites": [["Pb", "2a", 0, 0, 0], ["Se", "4e", 0.363, 0.1537, 0.6893], ["O", "4e", 0.0824, 0.062, 0.7308], ["O", "4e", 0.276, 0.1618, 0.2086], ["O", "4e", 0.3685, 0.6526, 0.58]], "relaxed_in": "r²SCAN", "starting_structure": "a calculated one from the Materials Project"}, "ground_state": {"method": "r²SCAN", "program": "dft", "energy_above_hull_meV_per_atom": 94, "band_gap_eV": 1.88, "band_gap_with_spin_orbit_eV": 1.9, "magnetic_order": "none"}, "notes_on_the_results": {"notes": ["With 2% less and more volume (steps of 0.02 in ln V), and the shape and atoms relaxed, the pressure changes by +0.66 and −0.58 GPa, which is a bulk modulus of 31.1 GPa. Each 1% of volume changes a by 0.38%, b by 0.21% and c by 0.68%, and the angles too.", "The r²SCAN gap changes by +67 meV when squeezed and by −57 meV when stretched, so dE/d ln V is −3.12 eV and dE/dP is 100.3 meV per GPa.", "The least direct gap changes by +52 meV when squeezed and by −52 meV when stretched, so its dE/d ln V is −2.60 eV and its dE/dP is 83.6 meV per GPa.", "Its elastic constants didn't settle whether the structure is mechanically stable, and these results are for it with its symmetry kept."]}, "run_times": {"this_property": ["r²SCAN relaxation in a fixed cell, 9 runs (18 atoms, 144 k-points): from 16 s (3 steps) to 42 s (7 steps) on 16 vCPUs (AMD EPYC), summing to 4.3 min.", "r²SCAN single point with band energies, 3 runs (18 atoms, 40 k-points, bands at 65 k-points): 9 to 11 s each on 16 vCPUs (AMD EPYC), summing to 30 s.", "Together these used 77 vCPU-minutes."]}}